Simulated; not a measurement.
{"formula": "Sr6Sn2N", "space_group": "Fm-3m", "property": "magnetic ground state among collinear orders", "method": {"name": "r²SCAN", "program": "dft", "known_error": "On insulators without a U in our tests, it told rightly whether a magnet has a net moment or is an antiferromagnet in 124 of 135, missed measured ordered moments by 0.4 μB on average, and gave an order to 9 of 22 that really have none. Its competing phases and elements may have used any of our builds. Put on one zero, their energies agreed within 0.13 meV per atom in nine of ten, but about one magnetic run in fifty ended in another state."}, "notes": ["The moments are spins alone, and a site's is that within a sphere whose radius is about 0.4 of its atom's shortest bond.", "The values leave out spin–orbit coupling."], "caution": "Some of these results are doubtful; see the notes after them.", "structure": {"cell": {"a": 10.568}, "sites": [["Sr", "24e", 0.2391, 0, 0], ["Sn", "8c", 0.25, 0.25, 0.25], ["N", "4a", 0, 0, 0]], "relaxed_in": "r²SCAN", "starting_structure": "a calculated one from the Alexandria database"}, "values": {"magnetic_order": "antiferromagnetic", "kind_of_order_is_decided_in_this_method": true, "net_moment_μB_per_formula_unit": 0.0, "site_moments_μB": {"Sr": [0.02, -0.02], "Sn": [0.01, -0.01]}, "list_of_orders": [{"order": "the ground state's order (spins opposed in half of the Sr–Sr pairs at 3.57 Å and all at 5.05 Å)", "energy_meV_per_magnetic_atom": -0.8}, {"order": "parallel spins", "energy_meV_per_magnetic_atom": 0}, {"order": "spins opposed in 2/3 of the Sr–Sr pairs at 3.57 Å and none at 5.05 Å", "energy_meV_per_magnetic_atom": 0.2}]}, "ground_state": {"method": "r²SCAN", "program": "dft", "energy_above_hull_meV_per_atom": 0}, "notes_on_the_results": {"notes": ["By their coarse meshes of k-points, the list's energies can be several meV off.", "Spins are opposed in half of the Sr–Sr pairs at 3.57 Å and in 1/4 of the Sn–Sr pairs at 3.74 Å. Each spin is spread over several atoms or lies between them. The spin density's absolute value adds up to 0.96 μB per formula unit, and the moments within atomic spheres, without their signs, to 0.12. The state that counts as parallel spins has a net moment of 1.00 μB per formula unit.", "This is the lowest state found from nine collinear starts. The list's distances and energies, per Sr or Sn atom, are from rougher runs with fewer k-points, on the structure relaxed from parallel spins. With the full k-points, and relaxed only where that promised a gain, this state lies 0.6 meV per Sr or Sn atom below parallel spins. Relaxing this order promised next to no gain, so its structure is the one to which the parallel start relaxed. Most of the moment lies outside the spheres of the atoms that count as magnetic, so these energies aren't couplings between those atoms' spins. The list leaves out the starts that lost their opposed spins, or that were compared only on other k-points. In the list, the state at 0 is a metal. On the structure relaxed from parallel spins, this order lies 0.6 meV per Sr or Sn atom below them with the full k-points, and 0.6 below them with a finer mesh."]}}